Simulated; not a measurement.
{"formula": "K2CdI2F2", "space_group": "I4/mmm", "property": "refractive index and optical absorption", "method": {"name": "r²SCAN with spin–orbit coupling, by independent particles, with the shift that would give HSE06's gap without the coupling, and without excitons, local fields or phonons", "program": "dft", "known_error": "In our tests it missed 15 measured gaps of compounds of Tl, Pb or Bi by 0.4 eV on average, mostly too low, and eight refractive indices were 4% too high."}, "notes": ["Each transition is smeared by 0.1 eV, which limits how well an onset is placed.", "The onsets share the error of HSE06's gap. In our tests on 31 oxides and halides of Zn, Cd, Ga, In, Ge, Sn or Sb, HSE06's gap was nearly always narrower than the measured one, by 0.55 eV on average.", "The remaining notes are on the crystal's structure and ground state.", "The gap of a halide in r²SCAN+rVV10 is typically 25 to 35% too narrow, by our tests.", "With spin–orbit coupling a gap in r²SCAN+rVV10 is usually too narrow, so it needn't be nearer the real one than the gap without."], "caution": "The crystal's structure or ground state is in some doubt; see the notes after the results.", "structure": {"cell": {"a": 4.634, "c": 17.009}, "sites": [["K", "4e", 0, 0, 0.3963], ["Cd", "2a", 0, 0, 0], ["I", "4e", 0, 0, 0.1676], ["F", "4c", 0, 0.5, 0]], "relaxed_in": "r²SCAN+rVV10", "starting_structure": "a calculated one, made by putting other elements into a structure from the Materials Project or the Crystallography Open Database and relaxing it with the learned potential PET-OMat"}, "values": {"refractive_index_at_long_wavelengths": 1.81, "electronic_permittivity": 3.28, "refractive_index_at_589_nm": 1.86, "refractive_index_at_589_nm_by_polarisation": {"across c": 1.79, "along c": 1.98}, "birefringence_at_long_wavelengths": 0.156, "birefringence_at_589_nm": 0.187, "abbe_number": 25, "onset_of_direct_absorption_at_1_per_μm_eV": 3.77, "onset_above_band_gap_eV": 0.34, "onset_of_direct_absorption_at_10_per_μm_eV": 4.83, "direct_absorption_at_589_nm_per_μm": 0, "efficiency_of_an_ideal_solar_cell_0.5_μm_thick_by_direct_absorption_percent": 0.7}, "ground_state": {"method": "r²SCAN+rVV10", "program": "dft", "energy_above_hull_meV_per_atom": 4, "magnetic_order": "none"}, "notes_on_the_results": {"notes": ["Every transition is moved up by 0.61 eV, which without the coupling would make the least direct gap 3.78 eV, as in HSE06. The coupling narrows r²SCAN's least direct gap by 0.31 eV, to 2.85 eV, which the shift makes 3.46 eV. It narrows r²SCAN's band gap by 0.32 eV, and the same change turns the 3.74 eV in HSE06 into 3.42 eV.", "Direct absorption that is under 1 per μm, but can still matter in a thick piece, begins at the least direct gap of 3.46 eV.", "Some polarisation reaches 1 per μm at 3.63 eV, and at 3.82 eV all of them do, a spread of 0.19 eV. By axis, it is first reached at 3.63 eV across c and 3.82 eV along c.", "Up to 10 eV, the mean ε₂, smoothed by 0.1 eV, has peaks of 1.8 at 6.0 eV and 5.9 at 7.8 eV.", "Without the coupling, by the same functional and shift, absorption would reach 1 per μm at 3.89 eV, which is 0.15 eV above its band gap of 3.74 eV; the spread between polarisations would be 0.41 eV; the index at 589 nm would be 1.85; the Abbe number would be 26.1; a film's efficiency would be 0.2%.", "The remaining notes are on the crystal's structure and ground state.", "The crystal's strongest bonds, judged by their lengths, formed layers before its relaxation, and now form a three-dimensional network."]}, "run_times": {"this_property": ["r²SCAN single point, 2 runs (7 atoms): 8 s (75 k-points) and 10 s (243 k-points) on 4 vCPUs (Intel Xeon).", "r²SCAN single point with band energies, 2 runs (7 atoms, 75 k-points): 9 s (bands at 6 k-points) and 10 s (bands at 55 k-points) on 4 vCPUs (Intel Xeon).", "HSE06 single point with band energies (7 atoms, 32 k-points, bands at 1 k-point): 4 s on 16 vCPUs (AMD EPYC).", "r²SCAN+SOC single point with band energies (7 atoms, 75 k-points, with a search for the band edges over many further k-points): 4 s on 16 vCPUs (AMD EPYC).", "r²SCAN+SOC single point with independent-particle optics (7 atoms, 72 k-points, 9,000-point k-mesh for the optics, 154 bands): 2.5 min on 16 vCPUs (AMD EPYC).", "r²SCAN single point with independent-particle optics (7 atoms, 72 k-points, 9,000-point k-mesh for the optics, 77 bands): 50 s on 16 vCPUs (Intel Xeon).", "r²SCAN single point with independent-particle optics (7 atoms, 100 k-points, 50-point k-mesh for the optics, 77 bands, k·p interpolation between the k-points): 38 s on 4 vCPUs (Intel Xeon).", "Together these used 60 vCPU-minutes."]}}